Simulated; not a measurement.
{"formula": "BaZnSn", "space_group": "P6_3/mmc", "property": "relaxed structure and formation energy", "method": {"name": "r²SCAN", "program": "dft", "known_error": "On alloys and other crystals with few anions or none in our tests, it missed measured formation enthalpies by 0.05 eV per atom and volumes by 1.5% on average. Its competing phases and elements may have used any of our builds. Put on one zero, their energies agreed within 0.13 meV per atom in nine of ten, but about one magnetic run in fifty ended in another state."}, "notes": ["A learned potential took the relaxation's first steps, and DFT finished it. No distortion of lower symmetry was looked for, except any that an order of spins or orbitals brings, so the crystal may be unstable against one.", "The values with spin–orbit coupling rest on a further run, with no atom moved. All the others leave it out.", "The hull is built from a list of measured and predicted phases of these elements, in the same method. Most of those were relaxed by a learned potential and then loosely by DFT, which in a few left the potential's cell as it was.", "The states at the Fermi level are averaged over about 0.1 eV.", "A label such as Ba1 counts that element's sites, in the structure's order.", "A crystal with this formula and space group has been made, but this one began from another, predicted structure, and needn't have the same arrangement of atoms.", "The formation energy is relative to bcc Ba, hcp Zn and grey Sn.", "r²SCAN puts grey tin, the reference for Sn, about 0.1 eV per atom too far below white tin, the metal (against the real difference in Mehl et al., arXiv:2010.07168). So a metal's formation energy can be about 0.1 eV too high for each Sn atom, as our fit to measured intermetallics also finds, with a wide scatter. That changes its energy above the hull only where elemental Sn is a competing phase."], "values": {"formation_energy_eV_per_atom": -0.629, "energy_above_hull_meV_per_atom": 7, "cohesive_energy_eV_per_atom": 2.89, "band_gap_eV": 0.0, "states_at_fermi_level_per_eV_per_atom": 0.22, "unenhanced_sommerfeld_coefficient_mJ_per_K2_per_mol_of_atoms": 0.51, "density_g_per_cm3": 5.61, "volume_Å3_per_atom": 31.7, "magnetic_order": "none", "formation_energy_with_spin_orbit_eV_per_atom": -0.631, "band_gap_with_spin_orbit_eV": 0.0, "states_at_fermi_level_with_spin_orbit_per_eV_per_atom": 0.22, "dimensions_of_bonding": 3, "is_polar": false, "nearest_neighbours_Å": {"Zn–Sn": 2.7, "Ba–Sn": 3.68, "Ba–Zn": 3.68}, "neighbours": {"Ba1": "6 Sn at 3.68 Å and 6 Zn at 3.68 Å", "Ba2": "6 Zn at 3.69 Å and 6 Sn at 3.70 Å", "Zn": "3 Sn at 2.70 Å and 6 Ba (3 at 3.68 and 3 at 3.69 Å)", "Sn": "3 Zn at 2.70 Å and 6 Ba (3 at 3.68 and 3 at 3.70 Å)"}, "lowest_mixture_of_other_formulas": [{"formula": "BaSn", "space_group": "Cmcm", "share_of_atoms": 0.489, "formation_energy_eV_per_atom": -0.846, "structure_is_from": "the Materials Project"}, {"formula": "BaZn13", "space_group": "Fm-3c", "share_of_atoms": 0.311, "formation_energy_eV_per_atom": -0.216, "structure_is_from": "the Materials Project"}, {"formula": "Ba3Zn2Sn4", "space_group": "C2/m", "share_of_atoms": 0.2, "formation_energy_eV_per_atom": -0.663, "structure_is_from": "OQMD"}], "energy_above_that_mixture_meV_per_atom": -15}, "structure": {"cell": {"a": 4.671, "c": 20.128}, "sites": [["Ba", "2a", 0, 0, 0], ["Ba", "2b", 0, 0, 0.25], ["Zn", "4f", "1/3", "2/3", 0.1246], ["Sn", "4f", "1/3", "2/3", 0.6245]], "relaxed_in": "r²SCAN", "before_relaxation": {"source": "a calculated one from the Alexandria database", "space_group": "P6_3/mmc", "cell": {"a": 4.714, "c": 20.124}, "sites": [["Ba", "2a", 0, 0, 0], ["Ba", "2b", 0, 0, 0.25], ["Zn", "4f", "1/3", "2/3", 0.1244], ["Sn", "4f", "1/3", "2/3", 0.6246]]}}, "notes_on_the_results": {"notes": ["The crystal lies 7 meV per atom above another structure of this formula, a measured one (COD 1527804) in space group P6_3/mmc too but with its atoms arranged differently. That structure has a formation energy of −0.636 eV per atom and 31.7 Å³ per atom, and is listed with 6 atoms in its primitive cell. On its own mesh of k-points, that structure's gap is zero in r²SCAN.", "No lower state came from starting with parallel spins.", "It has no gap, as the valence and conduction bands overlap, by at least 0.56 eV.", "With spin–orbit coupling it has no gap, as the valence and conduction bands overlap by at least 0.63 eV. Without it there is none, as they overlap by at least 0.56 eV. The two overlaps come from different k-points, so a change in them needn't all be the coupling's."]}, "run_times": {"relaxation_and_ground_state": ["The learned potential PET-MAD, first guess at the structure, which DFT may not use (12 atoms): 11 s on 4 vCPUs (Intel Xeon).", "r²SCAN single point, 5 runs (12 atoms): from 12 s (128 k-points, light settings) to 27 s (50 k-points, spin-polarised) on 4 vCPUs (AMD EPYC), summing to 1.7 min.", "r²SCAN relaxation (12 atoms, 128 k-points, 4 steps): 9 s on 16 vCPUs (AMD EPYC).", "r²SCAN single point with band energies, 2 runs (12 atoms, 162 k-points): 12 s (bands at 78 k-points) and 20 s (bands at 174 k-points) on 16 vCPUs (AMD EPYC).", "r²SCAN single point with band energies (12 atoms, 162 k-points, bands at 8 k-points): 14 s on 4 vCPUs (AMD EPYC).", "r²SCAN single point with density of states (12 atoms, 72 k-points, 576-point k-mesh for the density of states): 11 s on 16 vCPUs (AMD EPYC).", "r²SCAN+SOC single point with density of states (12 atoms, 72 k-points, 576-point k-mesh for the density of states): 34 s on 16 vCPUs (AMD EPYC).", "r²SCAN+SOC single point with band energies (12 atoms, 72 k-points, bands at 9 k-points): 13 s on 16 vCPUs (AMD EPYC).", "Together these used 35 vCPU-minutes."]}}